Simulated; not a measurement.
{"fragment": "cyclo[CH2CH2CH2CH2CH2CH2CH2CH2]", "formula": "C8H16", "face": "Rh(211)", "about": "Part of a network of reactions for the thermal atomic layer deposition of Rh on itself. The slab was cut from the crystal at rev-vdW-DF2's lattice (a = 3.811 Å), and is 8.4 Å thick, with its lowest 50% of atoms held. It has (111) terraces three atoms wide, between (100) steps. In rev-vdW-DF2's tests of this slab with Cl, CO and an adatom, a finer k-mesh than the energies' moved an energy of adsorption by up to 0.02 eV (1.3%), a wider cell (where the site was the same) by 0.006 eV (0.4%), and more held layers by 0.03 eV (1.7%), where the percentages are of those energies' mean size. The clean slab has no moment in rev-vdW-DF2, but r²SCAN+rVV10 has a magnetic state that is 2 meV an atom lower, which isn't used.", "method": "Plane-wave PAW DFT. rev-vdW-DF2 made the structures and vibrations, from starts that learned potentials proposed, and r²SCAN+rVV10, optB88-vdW and RPBE are single points on those structures. optB88-vdW is close kin to rev-vdW-DF2, so their agreement shows little, and RPBE has no dispersion, so it binds large fragments too weakly. A star marks what is adsorbed. Each fragment is alone in its cell on a clean face, where a film that grows is crowded and rough. Energies are electronic, with no zero-point energy unless they say so. The slab is Rh72, with its lowest 36 atoms held, in a cell of 1.07 nm² by 27.5 Å, with a dipole correction. Its k-mesh is 2×2 shifted for structures and 3×3 for energies, which are extrapolated from a Gaussian smearing of 0.2 eV. Each energy had a search for lower electronic states. rev-vdW-DF2's also tested for a magnet, and the other methods have spin only where it found one. Free molecules and solids were relaxed in rev-vdW-DF2 too, in cells and meshes of their own, and each method has one cutoff for them and the slab. Atoms count as bonded within 1.22 times the sum of their covalent radii plus 0.1 Å, and hollows of different stacking aren't told apart. Wavenumbers are with the slab held still, so by the reduced mass the stretch of a bond to one of its atoms is too low, by up to about half where that atom is much the lighter.", "search": "The learned potential PET-MAD relaxed 112 starts, which were made by docking it at random sites. It then tried 96 changes to the lowest. Another learned potential relaxed 144 more starts. DFT relaxed 5 of the proposed structures.", "known_errors": ["Against 9 binding energies of H, O and small molecules on Ru, Rh and Ir, derived from measurements, the mean absolute error was 0.33 eV (29% of the mean size) in rev-vdW-DF2, 0.49 (43%) in r²SCAN+rVV10, 0.33 (29%) in optB88-vdW and 0.29 (25%) in RPBE. In rev-vdW-DF2, all of them were too strong. RPBE's error is mostly that of NH₃ and two alkanes, which it binds too weakly or not at all. In rev-vdW-DF2, 7 differences between them of over 0.2 eV (0.61 on average) were 25% off, and 100% had the right sign. So rev-vdW-DF2 missed our pass mark (0.2 eV and 25%, with differences under 50% off and 85% right in sign). Trends between faces are barely tested. No measured case had a halogen, a precursor or a large ligand, or was on Mo or a compound.", "A random 75 early fragments were searched again, about three times as hard and from another seed. In rev-vdW-DF2 that found a state over 0.1 eV lower (3% of a mean formation energy) in 6 of them, by at most 0.8 eV. The larger ones among them had had about 50 to 65 starts on PET-MAD, where later ones have 112."], "adsorption_energy_eV": {"reaction": "cyclo[CH2CH2CH2CH2CH2CH2CH2CH2](g) → cyclo[CH2CH2CH2CH2CH2CH2CH2CH2]*", "rev-vdW-DF2": -0.97, "r²SCAN+rVV10": -1.26, "optB88-vdW": -1.09, "RPBE": 0.45, "range": "1.71 eV, 181% of their mean size (0.29 eV without RPBE)", "signs": "differ, but only by RPBE's"}, "formation_energy_eV": {"reaction": "8 CH4(g) → cyclo[CH2CH2CH2CH2CH2CH2CH2CH2]* + 8 H2(g)", "rev-vdW-DF2": 4.5, "r²SCAN+rVV10": 4.92, "optB88-vdW": 4.37, "RPBE": 7.25, "range": "2.88 eV, 55% of their mean size (0.55 eV without RPBE)", "signs": "agree"}, "desorption": {"about": "Whole, by detailed balance with an ideal gas, assuming that every collision sticks with no barrier, on 15 sites a nm². It may react sooner. The adsorbate's atoms vibrate harmonically on a rigid slab, with imaginary modes and those under 50 cm⁻¹ raised to that, which understates the entropy of what is loosely bound.", "°C": [200, 300, 400], "rev-vdW-DF2_zero_point_change_on_adsorbing_eV": -0.09, "free_energy_of_adsorption_at_10_Pa_eV": {"rev-vdW-DF2": [0.22, 0.47, 0.73], "r²SCAN+rVV10": [-0.08, 0.18, 0.43], "optB88-vdW": [0.1, 0.35, 0.61]}, "log10_rate_constant_per_s": {"rev-vdW-DF2": [6.2, 8.0, 9.2], "r²SCAN+rVV10": [3.1, 5.4, 7.0], "optB88-vdW": [4.9, 7.0, 8.3], "range": [3.1, 2.6, 2.2]}, "unbound_at_this_structure_or_too_weakly_bound_for_a_rate_in": ["RPBE"]}, "in_rev-vdW-DF2": {"bonded": "H to 1 Rh", "bonds_to_the_slab_Å": {"H6–Rh(s)": [2.01]}, "own_bonds_Å": {"C1–C4": 1.53, "C4–C7": 1.53, "C7–C10": 1.54, "C10–C13": 1.54, "C13–C16": 1.53, "C16–C19": 1.53, "C1–C22": 1.54, "C19–C22": 1.54}, "bader_charge_e": 0.03, "bader_charges_e": {"C1": 0.05, "C4": -0.01, "C7": 0.05, "C10": 0.04, "C13": 0.03, "C16": 0.04, "C19": 0.03, "C22": 0.04}, "work_function_eV": {"clean": 5.15, "with_it": 4.37}, "d_band_centre_of_the_bonded_atoms_when_clean_eV": -1.59, "largest_move_of_a_slab_atom_Å": 0.03, "wavenumbers_cm-1": "20 40 55 77 80 84 150 216 218 241 290 318 358 436 469 546 684 745 745 782 787 846 851 923 947 953 966 1033 1056 1075 1078 1094 1111 1139 1164 1198 1223 1225 1258 1263 1263 1301 1316 1317 1325 1327 1340 1340 1384 1387 1393 1403 1412 1431 1455 1462 2567 2703 2724 2744 2805 2828 2839 2908 2926 2931 2936 2938 2945 2951 2963 2972", "poses_and_their_eV_above_it_on_the_structures_mesh": [["H to 1 Rh", 0.0], ["no bond to the slab", 0.02], ["C to 1 Rh", 0.02]], "structure_Å": "C1 0.00 0.00 3.34; H2 0.43 0.43 4.26; H3 0.87 -0.25 2.69; C4 -0.81 1.07 2.60; H5 -0.12 1.90 2.34; H6 -1.18 0.58 1.65; C7 -2.04 1.69 3.27; H8 -1.72 2.23 4.19; H9 -2.42 2.47 2.58; C10 -3.21 0.75 3.60; H11 -4.07 1.39 3.84; H12 -2.99 0.19 4.53; C13 -3.61 -0.24 2.49; H14 -3.31 0.17 1.49; H15 -4.71 -0.29 2.43; C16 -3.08 -1.67 2.62; H17 -3.56 -2.28 1.82; H18 -3.46 -2.09 3.57; C19 -1.58 -1.92 2.55; H20 -1.19 -1.58 1.55; H21 -1.42 -3.01 2.52; C22 -0.72 -1.31 3.68; H23 -1.35 -1.18 4.57; H24 0.05 -2.04 3.97; Rh(s) -0.44 1.48 0.02"}, "run_times": ["a search for a fragment's poses with the learned potential PET-MAD (96 atoms): 703 s on 16 vCPUs (AMD EPYC).", "relaxations with a learned potential, and not DFT (96 atoms): 34 s on one shared H100.", "rev-vdW-DF2 relaxation of a slab, 6 runs (72 to 96 atoms): 34 to 315 s each on 16 vCPUs (AMD EPYC, Intel Xeon).", "rev-vdW-DF2 single point on a slab, with a search for lower electronic states, 3 runs (72 to 96 atoms): 21 to 537 s each on 16 vCPUs (AMD EPYC, Intel Xeon).", "r²SCAN+rVV10 single point on a slab, with a search for lower electronic states, 2 runs (72 to 96 atoms): 139 to 592 s each on 16 vCPUs (AMD EPYC, Intel Xeon).", "optB88-vdW single point on a slab, with a search for lower electronic states, 2 runs (72 to 96 atoms): 38 to 68 s each on 16 vCPUs (AMD EPYC).", "RPBE single point on a slab, with a search for lower electronic states, 2 runs (72 to 96 atoms): 29 to 101 s each on 16 vCPUs (AMD EPYC, Intel Xeon).", "rev-vdW-DF2 force constants of an adsorbate by finite differences in the DFT code, 4 runs (96 atoms): 638 to 1,185 s each on 16 vCPUs (AMD EPYC, Intel Xeon)."]}